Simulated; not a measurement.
{"formula": "AgAuZn4", "space_group": "F-43m", "property": "electric field gradients and quadrupole couplings", "method": {"name": "r²SCAN", "program": "dft", "known_error": "In our tests on 74 crystals, 83 quadrupole couplings of various elements lay typically 10% from the measured ones, and within 25% four times in five, though small ones can be far off."}, "notes": ["The gradients are for atoms at rest. Vzz is the tensor's principal value of largest size. A coupling is the size of eQVzz/h, for the isotope's tabulated quadrupole moment Q (Stone, IAEA, INDC(NDS)-0833, 2021).", "Spin–orbit coupling is left out, which can move the gradients at and beside Au. In our tests it moved some heavy elements' by next to nothing, and Bi's in Bi₂Se₃ by over half."], "structure": {"cell": {"a": 7.094}, "sites": [["Ag", "4a", 0, 0, 0], ["Au", "4c", 0.25, 0.25, 0.25], ["Zn", "16e", 0.625, 0.625, 0.625]], "relaxed_in": "r²SCAN", "starting_structure": "a calculated one from the Alexandria database"}, "values": {"sites": {"Ag": {"Vzz_1e21_V_per_m2": 0.0}, "Au": {"Vzz_1e21_V_per_m2": 0.0}, "Zn": {"Vzz_1e21_V_per_m2": -4.22, "asymmetry": 0.0, "Vzz_axis": "along ⟨111⟩", "isotope": "67Zn", "quadrupole_coupling_size_MHz": 12.4, "highest_NQR_line_MHz": 3.73}}}, "ground_state": {"method": "r²SCAN", "program": "dft", "energy_above_hull_meV_per_atom": 45, "magnetic_order": "none"}, "notes_on_the_results": {"notes": ["Among the atoms of Zn, Vzz lies along 4 different directions."]}, "run_times": {"this_property": ["r²SCAN single point with electric field gradients, 2 runs (6 atoms): 20 s (13×13×13 k-mesh) and 45 s (16×16×16 k-mesh) on 4 vCPUs (Intel Xeon)."]}}